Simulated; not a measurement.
{"material": "amorphous Al₃₈Nb₁₁Te₅₁ oxide", "nominal_atomic_percent": {"Al": 13.26, "Nb": 3.84, "O": 65.1, "Te": 17.8}, "how_its_cells_were_made": "The learned potential PET-MAD-S 1.6 cooled 6 melts of about 101 atoms (starting temperature 3100 to 3400 K) at 68 to 76 K/ps, with its pressure corrected to DFT's, to 45% of their starting temperature, and then to 300 K in a few ps. VASP, in r²SCAN+rVV10 without spin, then relaxed each glass's atoms and volume at 0 K. Springs kept the hot anions from pairing. So fast a quench leaves more disorder than a real glass has, and the composition may really crystallise or unmix.", "cell": "Number 6 of 6. One cell's values scatter about the glass's.", "atoms_in_the_cell": {"Al": 14, "Nb": 4, "O": 67, "Te": 18}, "structure": {"method": "A learned potential's quench, last relaxed in r²SCAN+rVV10 by our DFT code.", "cubic_cell_side_angstrom": 11.364, "positions_angstrom": {"Al": [[3.0, 3.39, 4.37], [7.39, 3.49, 0.71], [7.12, 0.01, 8.92], [7.86, 3.52, 7.7], [9.35, 0.89, 11.35], [5.17, 7.55, 1.75], [5.16, 4.25, 6.71], [5.6, 4.01, 3.6], [3.39, 1.95, 6.94], [9.43, 4.13, 10.39], [2.97, 5.16, 2.28], [4.23, 11.17, 9.26], [10.46, 7.51, 2.17], [0.66, 5.61, 4.54]], "Nb": [[10.07, 3.03, 4.52], [2.93, 9.55, 1.02], [10.17, 9.81, 8.84], [0.2, 3.35, 1.37]], "O": [[10.26, 10.95, 7.3], [9.1, 11.19, 1.41], [1.66, 4.49, 1.37], [6.21, 11.01, 4.17], [9.38, 3.41, 8.78], [3.33, 11.3, 10.8], [1.19, 6.48, 5.99], [4.43, 4.09, 5.12], [11.13, 1.5, 0.56], [9.06, 1.67, 3.45], [4.28, 5.35, 10.03], [6.27, 5.6, 4.15], [4.05, 3.35, 7.72], [5.49, 1.15, 9.05], [2.38, 8.86, 6.0], [10.81, 8.58, 10.27], [0.94, 9.73, 8.53], [2.2, 2.4, 5.69], [2.6, 8.84, 2.56], [6.56, 6.65, 1.18], [8.28, 9.83, 8.77], [5.53, 8.71, 5.79], [5.91, 2.25, 3.85], [2.21, 1.9, 0.9], [0.48, 2.33, 3.4], [8.02, 4.91, 11.22], [3.69, 9.82, 8.19], [9.73, 7.89, 7.69], [8.11, 5.35, 7.51], [9.33, 6.9, 1.0], [11.0, 4.11, 11.17], [4.78, 8.89, 0.62], [9.53, 8.7, 3.16], [8.17, 1.3, 8.17], [5.75, 8.55, 3.1], [9.81, 5.88, 9.67], [2.87, 6.94, 8.05], [2.14, 4.93, 3.9], [7.68, 8.98, 0.3], [10.21, 11.33, 9.98], [0.54, 7.55, 1.21], [10.32, 4.02, 2.59], [8.8, 2.6, 0.08], [7.04, 4.06, 2.34], [8.34, 9.42, 5.61], [4.64, 1.07, 6.02], [3.02, 1.78, 3.47], [1.21, 10.58, 0.77], [11.15, 4.32, 5.26], [5.77, 10.22, 9.86], [5.94, 2.76, 0.09], [9.15, 2.7, 6.4], [6.53, 3.75, 8.97], [4.1, 3.85, 2.63], [8.69, 6.78, 5.15], [8.49, 4.14, 4.55], [3.82, 6.55, 1.94], [11.1, 11.01, 3.52], [7.69, 0.25, 10.67], [10.98, 1.46, 5.55], [11.02, 6.73, 3.66], [2.87, 0.82, 8.23], [2.35, 8.36, 10.82], [6.49, 10.72, 7.28], [6.56, 3.2, 6.46], [5.22, 5.91, 7.32], [3.81, 11.07, 2.09]], "Te": [[4.63, 6.73, 8.92], [3.94, 1.58, 1.85], [10.01, 1.57, 7.73], [7.09, 8.98, 6.99], [6.48, 10.38, 0.28], [7.98, 5.54, 3.41], [1.07, 0.87, 4.45], [2.93, 7.08, 6.12], [5.04, 2.96, 9.75], [9.85, 8.21, 5.01], [2.15, 10.42, 7.31], [1.37, 0.66, 10.97], [6.4, 1.36, 5.42], [9.85, 5.96, 7.79], [4.88, 9.71, 4.26], [7.87, 6.92, 11.22], [9.2, 11.16, 3.25], [0.78, 7.33, 10.75]]}}, "density": {"method": "The volume that VASP's r²SCAN+rVV10 gave after the learned potential's quench.", "known_error": "It was 4% from the measured density (root mean square) in 45 oxide glasses and dense films.", "g_per_cm3": 4.66}, "thermal_conductivity": {"method": "Calculated by the harmonic theory of Allen and Feldman, in r²SCAN+rVV10 without spin, by our plane-wave PAW DFT code. That relaxed the cell's atoms again at its volume, to 0.003 eV/Å, and found its force constants by perturbation theory, at 500 eV and Γ. They were interpolated to 4×4×4 wavevectors, with the long-ranged forces of the Born charges. A mode's diffusivity sums its couplings to the others by the heat flux, and we gave that sum's delta function a Gaussian's standard deviation of 1.1 meV, which is four spacings of the lower half of the modes. The modes have Bose–Einstein statistics, and the structure is frozen at every temperature. Anharmonicity, the long free paths of sound waves, any electrons' heat and a film's interfaces are left out.", "known_error": "It usually reads low, and it failed its check on films. For about 55 bulk oxide glasses at room temperature, it gave a median 0.8 of the measured value, and 0.65 to 1.1 for eight in ten. About a quarter of those were measured as diffusivities, which we multiplied by our own heat capacities. For 19 oxide and nitride films the median was 0.8 too, but that range was 0.5 to 1.6, and it predicted the changes between one laboratory's films no better than assuming none. In–Zn and In–Ga–Zn oxides read 0.45 to 0.75, and no oxide of Hf or Zr could be checked. Other temperatures are nearly unchecked, and the cold values can be much lower still, as Si₃N₄'s was at 100 K.", "at_300_k_w_per_m_k": 0.613, "along_x_y_and_z_at_300_k_w_per_m_k": [0.627, 0.613, 0.598], "by_temperature_w_per_m_k": {"100 K": 0.31, "150 K": 0.427, "200 K": 0.51, "250 K": 0.569, "300 K": 0.613, "400 K": 0.668, "500 K": 0.7, "600 K": 0.72}}, "dielectric_response": {"method": "Perturbation theory in r²SCAN+rVV10 by our DFT code, on a shifted 2×2×2 mesh, with the ions' part from the harmonic modes at Γ. One soft mode can dominate that part in a cell.", "known_error": "These weren't themselves checked against measurements. In 356 oxide cells both constants were a median 2% above those of a method in VASP, whose static constant erred by about 25% against measured oxides. That one was 1.6 to 1.8 times too high for five of nine films with much La or Zr, and only 0.4 to 0.6 of the four highest measured constants, those of Nb₂O₅, SrTa₂O₆, LaLuO₃ and a bismuth borate.", "electronic_dielectric_constant": 3.82, "static_dielectric_constant": 14.2, "mean_born_charges_e": {"Al": 3.09, "Nb": 5.6, "O": -2.02, "Te": 3.88}}, "run_times": ["r²SCAN+rVV10 relaxation, perturbation theory with a field and Allen–Feldman sums in our DFT code (103 atoms): 637 s on 16 vCPUs (AMD EPYC)."]}